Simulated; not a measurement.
{"formula": "Rb(NH3)2Cl", "space_group": "Ibam", "property": "spin–orbit splittings at the band edges", "method": {"name": "r²SCAN with spin–orbit coupling", "program": "dft", "known_error": "In our tests on 11 semiconductors with no atom heavier than tellurium, r²SCAN's split-off energies were typically 5% under the measured ones (in Carrier and Wei, arXiv:cond-mat/0403409), while its gaps are usually too narrow, and its spin splittings have had only one test against measurement (Sakano et al., arXiv:1205.3005)."}, "notes": ["The bands, and so the gap, were made self-consistent with spin–orbit coupling, with no atom moved.", "The crystal has an inversion, which with time reversal keeps every level twofold, so no band's spins are split.", "Coordinates of k are in the reciprocal axes of the conventional cell.", "The remaining notes are on the crystal's structure and ground state.", "The gap in r²SCAN+rVV10 is typically 20 to 30% too narrow, by our tests."], "structure": {"cell": {"a": 6.947, "b": 7.029, "c": 9.691}, "sites": [["Rb", "4a", 0, 0, 0.25], ["N", "8j", 0.1885, 0.2181, 0], ["H", "8j", 0.1716, 0.6762, 0], ["H", "16k", 0.1708, 0.3066, 0.0824], ["Cl", "4b", 0.5, 0, 0.25]], "relaxed_in": "r²SCAN+rVV10", "starting_structure": "a calculated one from the Alexandria database"}, "values": {"r²SCAN_gap_without_the_coupling_eV": 5.16, "r²SCAN_gap_with_the_coupling_eV": 5.16, "valence_top_at": "zone-boundary point k = (0, 0, 1)", "conduction_bottom_at": "Γ", "valence_spin_splitting_meV": 0, "valence_spin_splitting_coefficient_α_eV_Å": 0, "conduction_spin_splitting_meV": 0, "conduction_spin_splitting_coefficient_α_eV_Å": 0}, "ground_state": {"method": "r²SCAN+rVV10", "program": "dft", "energy_above_hull_meV_per_atom": 15, "magnetic_order": "none"}, "notes_on_the_results": {"notes": ["Without the coupling, neither edge is a threefold level that lies clear of the other bands, so no split-off energy is given.", "The remaining notes are on the crystal's structure and ground state.", "The crystal's relaxation began in space group C2/c with 20 atoms in the primitive cell, and ended within 0.03 Å of the higher symmetry of space group Ibam.", "The crystal's strongest bonds, judged by their lengths, formed chains before its relaxation, and now form a three-dimensional network."]}, "run_times": {"this_property": ["r²SCAN single point (20 atoms, 48 k-points): 10 s on 4 vCPUs (Intel Xeon).", "r²SCAN single point (20 atoms, 192 k-points): 8 s on 16 vCPUs (Intel Xeon).", "r²SCAN single point with band energies (20 atoms, 48 k-points, bands at 68 k-points): 11 s on 16 vCPUs (Intel Xeon).", "r²SCAN single point with band energies (20 atoms, 48 k-points, bands at 10 k-points): 11 s on 4 vCPUs (Intel Xeon).", "r²SCAN+SOC single point with band energies (20 atoms, 48 k-points, with a search for the band edges over many further k-points): 10 s on 16 vCPUs (Intel Xeon).", "Together these used 9.1 vCPU-minutes."]}}